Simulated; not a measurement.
{"material": "amorphous SiO₂/largely crystalline HfO₂ with an oxide layer of 50% In and 50% Nb, at 10.9×10¹⁴ cations/cm²", "family": "thinner and thicker dipole layers between amorphous silica and largely crystalline hafnia", "design": {"dopant": "Nb", "codopant": "In", "share": 50, "cations": 12}, "added_cations_1e14_per_cm2": {"In": 5.44, "Nb": 5.44}, "method": "Learned potentials made this structure. NEP89 quenched the two films, and PET-MAD relaxed them, and then, with every mass set to 25 u, melted the middle of the stack at 5000 K, held it at 3200 K for 4.5 ps, cooled it to 1400 K in 9 ps and then to 100 K, and relaxed it. r²SCAN at 500 eV (PAW, Γ point, dipole correction) then relaxed it for up to 12 steps, towards 0.12 eV/Å. Atoms tagged 0 stayed where the potentials put them, and those tagged 2 moved as one body. The undoped stacks' and crystalline oxides' values were calculated beforehand in the DFT code, with the same PAW files. A threshold shift is the vacuum step of a blank, which is the same stack with a layer of HfO₂, less this stack's. The blank's layer has as many cations as this one. What HSE06 adds to the blank is taken from a blank with eight. No cell was tested for whether bonds still join the silica to the hafnia.", "check_against_measurements": "At this dose the method failed its check. With La, Al and Y, mean shifts from the blank were 0.37 V off, where predicting no shift gives 0.29, though the three came out in the measured order. From the stack with no layer, which wasn't the check's zero, they were 0.20 V off. The measured values were interpolated or scaled from other doses, and the other elements and quantities are unchecked at this one. No measured shift was compared for In. No measured shift was compared for Nb.", "limits": "There is no silicon channel, gate metal or fixed charge, and the layer was put at the interface by hand. The potentials have no explicit long-range electrostatics. PET-MAD's energies favour large dipoles more than r²SCAN's do, so it probably exaggerates differences between layers. The slab's free faces can set its gap. The melt's height is fixed by an assumed volume for each oxide, which the added thickness mostly repeats.", "note": "This is one small glass. Its step scatters from glass to glass by 0.6 to 1.2 V, depending on the layer, so only the mean of many is a prediction. A state's shares are as the DFT code divides it among the atoms, and another division would give other shares.", "zero_of_the_shifts": "The blank only adds HfO₂ to HfO₂, which should shift nothing, yet its vacuum step lies 0.41 ± 0.05 V from that of the stack with no layer, for an unknown cause. So the zero of these shifts is unsure by about that much, and those from the blank were mostly more negative than the measured ones. This layer's mean shift is negative from the blank and positive from the stack with no layer, so the calculation doesn't show which way it moves a threshold.", "threshold_shift_of_all_cells_V": {"mean": -0.185, "standard_error": 0.071, "cells": 127, "mean_from_the_stack_with_no_layer": 0.226}, "r2SCAN": {"vacuum_step_hafnia_less_silica_eV": -0.517, "slab_gap_eV": 2.595, "highest_filled_state_shares": {"O": 0.95, "Si": 0.0, "Hf": 0.04, "In": 0.0, "Nb": 0.0}, "lowest_empty_state_shares": {"O": 0.56, "Si": 0.03, "Hf": 0.01, "In": 0.35, "Nb": 0.05}, "threshold_shift_V": -1.353, "largest_force_left_eV_per_angstrom": 0.055, "dopants": {"In": {"effective_coordination_number": 4.54, "oxygen_bond_angstrom": 2.093, "share_of_its_oxygens_on_Si": 0.39, "share_of_its_oxygens_on_Hf": 0.39}, "Nb": {"effective_coordination_number": 4.45, "oxygen_bond_angstrom": 1.898, "share_of_its_oxygens_on_Si": 0.04, "share_of_its_oxygens_on_Hf": 0.7}}, "Si_O_Si_bridges": 44, "oxygens_on_one_Si": 8, "O_O_bonds": 0}, "structure_from_the_learned_potentials": {"cell_angstrom": [10.5, 10.5, 31.0], "elements": "O Si Si O Si Si O O O O O O O O Si Si O Si O O Si O Si O O O O O O O O O Si Si Si Si O Si O O O O O O O O O Si Si Si O O Si O Si Si Si O O Si O Si O O O O O O O O Si O O O O Hf O Hf Hf O O Hf O O Hf O O O O O O O O O Hf O O O O Hf Hf O Hf Hf Hf O O Hf O Hf O O Hf Hf Hf O Hf O Hf Hf O Hf O O O O O O O O O O O O Hf O O Hf O O Hf Hf O O O O O In Nb O O O O O In O O In In O O O Nb Nb Nb O O O In O O O In O Nb O O O O Nb", "tags": "001111010100100111101010100001111000001110011111100001000101111000001001212112212111211222221112121212211222212222211212111111122121111222211212111111111111111111111111111111111111", "positions_angstrom": [[3.792, 8.636, 7.804], [7.759, 6.128, 6.071], [9.669, 1.206, 9.592], [5.564, 9.322, 12.439], [10.487, 8.755, 9.071], [2.159, 9.353, 11.224], [2.529, 9.743, 5.875], [4.086, 5.145, 10.015], [0.84, 8.974, 7.678], [9.626, 7.378, 9.127], [9.82, 1.981, 8.206], [0.315, 0.647, 6.186], [1.081, 8.674, 10.244], [5.934, 2.507, 5.78], [5.158, 8.145, 8.545], [5.811, 0.424, 12.165], [9.296, 1.642, 14.43], [3.15, 1.156, 9.246], [2.208, 5.039, 16.73], [5.305, 6.587, 8.163], [1.463, 2.588, 11.142], [7.894, 6.068, 7.682], [4.041, 5.337, 11.63], [7.062, 10.428, 5.735], [6.438, 3.149, 9.762], [6.581, 5.103, 5.623], [7.075, 1.338, 7.932], [5.059, 8.904, 5.497], [7.426, 7.683, 5.662], [5.282, 8.379, 10.101], [3.238, 8.274, 11.702], [6.1, 0.7, 10.577], [7.853, 3.551, 10.492], [0.003, 4.905, 6.21], [1.467, 10.311, 6.959], [2.9, 5.617, 6.004], [6.392, 8.9, 7.802], [5.436, 4.038, 6.088], [2.565, 5.656, 12.183], [5.073, 6.558, 12.016], [8.576, 2.054, 10.427], [0.161, 3.307, 6.056], [8.515, 2.015, 5.884], [4.422, 3.943, 12.371], [1.702, 2.105, 12.667], [0.429, 1.371, 10.642], [2.685, 2.509, 10.06], [4.383, 2.758, 13.449], [6.086, 1.644, 9.215], [7.073, 1.446, 6.314], [10.377, 5.223, 7.808], [4.625, 1.343, 8.512], [3.629, 8.592, 6.168], [8.651, 4.79, 9.776], [6.535, 8.962, 6.163], [9.963, 1.967, 6.586], [4.356, 5.309, 8.428], [0.786, 4.063, 11.181], [9.2, 5.596, 5.489], [1.004, 5.212, 12.364], [2.997, 10.491, 10.394], [4.828, 8.119, 11.625], [9.545, 10.095, 9.353], [1.372, 5.433, 5.536], [4.016, 4.548, 5.417], [2.956, 5.472, 7.629], [5.168, 4.098, 7.703], [2.117, 0.875, 8.033], [5.669, 2.95, 14.472], [3.246, 7.139, 5.596], [9.157, 5.873, 8.661], [4.535, 1.342, 12.669], [4.383, 7.478, 25.583], [4.299, 7.07, 18.008], [0.885, 10.292, 25.538], [6.085, 0.085, 21.402], [7.811, 6.431, 21.75], [0.885, 3.672, 24.048], [4.385, 8.924, 24.061], [6.453, 6.346, 16.526], [6.137, 5.087, 23.567], [2.703, 5.238, 21.442], [7.908, 3.857, 21.904], [6.728, 6.342, 19.458], [4.384, 3.671, 24.051], [8.916, 5.753, 17.46], [0.982, 3.913, 21.917], [6.137, 10.337, 23.577], [0.884, 5.037, 25.523], [7.882, 10.291, 25.538], [7.887, 5.038, 25.524], [2.635, 5.086, 23.568], [9.654, 3.904, 20.094], [0.909, 6.437, 21.694], [2.717, 0.112, 21.435], [7.882, 2.234, 25.579], [9.597, 6.723, 19.966], [7.882, 7.478, 25.582], [0.29, 2.684, 16.649], [6.134, 6.333, 25.153], [7.938, 7.914, 20.295], [4.383, 2.232, 25.582], [0.885, 8.925, 24.064], [0.884, 2.668, 20.294], [7.074, 5.051, 17.993], [2.635, 2.557, 23.766], [9.635, 7.811, 23.772], [7.884, 8.924, 24.062], [9.633, 10.337, 23.582], [6.134, 5.148, 21.397], [6.134, 7.81, 23.77], [2.634, 10.338, 23.579], [9.634, 6.332, 25.154], [9.633, 1.09, 25.162], [2.634, 6.333, 25.153], [0.963, 9.189, 21.864], [9.628, 5.369, 21.498], [0.884, 2.234, 25.578], [9.686, 0.086, 21.487], [6.134, 1.086, 25.16], [8.024, 3.61, 15.616], [0.821, 7.871, 20.201], [6.54, 9.278, 15.941], [4.424, 1.126, 21.268], [4.514, 6.352, 21.162], [2.432, 6.588, 19.72], [9.673, 1.487, 19.91], [9.634, 2.558, 23.768], [4.388, 10.29, 25.535], [6.175, 9.13, 19.839], [4.386, 5.037, 25.524], [4.678, 9.754, 17.704], [4.363, 9.176, 21.888], [0.952, 1.253, 21.753], [6.716, 10.266, 17.936], [9.635, 5.086, 23.566], [6.133, 2.558, 23.767], [7.883, 3.673, 24.049], [2.635, 7.812, 23.771], [4.391, 4.043, 21.967], [3.218, 5.324, 18.268], [2.634, 1.088, 25.161], [7.85, 9.21, 21.914], [0.884, 7.478, 25.582], [3.41, 1.878, 17.202], [2.455, 4.042, 19.725], [6.868, 1.058, 19.494], [1.51, 3.725, 15.361], [5.274, 7.791, 16.423], [3.343, 2.842, 14.738], [9.28, 9.669, 13.245], [6.038, 1.512, 16.835], [7.875, 1.287, 21.71], [1.36, 9.65, 12.626], [7.991, 10.176, 14.752], [2.651, 9.3, 19.73], [7.023, 0.833, 13.172], [7.687, 2.856, 13.689], [0.134, 0.792, 13.057], [6.546, 3.864, 19.813], [7.67, 3.937, 12.029], [0.088, 6.526, 12.166], [4.811, 2.72, 16.366], [2.914, 0.132, 18.093], [8.021, 2.619, 20.272], [9.66, 7.931, 15.408], [8.424, 0.522, 16.754], [8.035, 8.545, 18.101], [10.457, 8.023, 13.458], [8.167, 3.104, 18.15], [2.168, 1.234, 19.535], [1.735, 10.118, 16.965], [4.335, 8.006, 19.968], [0.508, 7.806, 18.064], [9.436, 7.513, 17.234], [5.018, 4.253, 17.481], [0.655, 4.633, 13.824], [4.237, 7.514, 15.085], [9.64, 9.194, 20.092], [8.974, 2.376, 16.613]]}, "structure_after_r2SCAN": {"cell_angstrom": [10.5, 10.5, 31.0], "elements": "O Si Si O Si Si O O O O O O O O Si Si O Si O O Si O Si O O O O O O O O O Si Si Si Si O Si O O O O O O O O O Si Si Si O O Si O Si Si Si O O Si O Si O O O O O O O O Si O O O O Hf O Hf Hf O O Hf O O Hf O O O O O O O O O Hf O O O O Hf Hf O Hf Hf Hf O O Hf O Hf O O Hf Hf Hf O Hf O Hf Hf O Hf O O O O O O O O O O O O Hf O O Hf O O Hf Hf O O O O O In Nb O O O O O In O O In In O O O Nb Nb Nb O O O In O O O In O Nb O O O O Nb", "tags": "001111010100100111101010100001111000001110011111100001000101111000001001212112212111211222221112121212211222212222211212111111122121111222211212111111111111111111111111111111111111", "positions_angstrom": [[3.792, 8.636, 7.804], [7.759, 6.128, 6.071], [9.701, 1.211, 9.598], [5.645, 9.274, 12.403], [10.497, 8.76, 9.079], [2.302, 9.309, 11.148], [2.529, 9.743, 5.875], [4.07, 5.16, 9.996], [0.84, 8.974, 7.678], [9.642, 7.381, 9.126], [9.82, 1.981, 8.206], [0.315, 0.647, 6.186], [1.101, 8.726, 10.253], [5.934, 2.507, 5.78], [5.158, 8.145, 8.545], [5.964, 0.352, 12.086], [9.53, 1.595, 14.196], [3.175, 1.148, 9.215], [2.628, 5.01, 16.411], [5.305, 6.587, 8.163], [1.549, 2.644, 11.05], [7.894, 6.068, 7.682], [4.158, 5.301, 11.606], [7.062, 10.428, 5.735], [6.454, 3.112, 9.762], [6.581, 5.103, 5.623], [7.075, 1.338, 7.932], [5.059, 8.904, 5.497], [7.426, 7.683, 5.662], [5.384, 8.368, 10.083], [3.326, 8.145, 11.534], [6.205, 0.608, 10.488], [7.875, 3.547, 10.457], [0.003, 4.905, 6.21], [1.467, 10.311, 6.959], [2.9, 5.617, 6.004], [6.392, 8.9, 7.802], [5.436, 4.038, 6.088], [2.709, 5.542, 12.26], [5.202, 6.507, 11.97], [8.631, 2.066, 10.446], [0.161, 3.307, 6.056], [8.515, 2.015, 5.884], [4.627, 3.878, 12.195], [1.847, 2.197, 12.568], [0.508, 1.4, 10.597], [2.756, 2.524, 9.979], [4.617, 2.72, 13.291], [6.095, 1.616, 9.203], [7.073, 1.446, 6.314], [10.377, 5.223, 7.808], [4.625, 1.343, 8.512], [3.629, 8.592, 6.168], [8.661, 4.773, 9.734], [6.535, 8.962, 6.163], [9.963, 1.967, 6.586], [4.356, 5.309, 8.428], [0.878, 4.109, 11.04], [9.2, 5.596, 5.489], [1.107, 5.212, 12.255], [3.099, 10.468, 10.338], [4.931, 8.061, 11.596], [9.568, 10.105, 9.363], [1.372, 5.433, 5.536], [4.016, 4.548, 5.417], [2.956, 5.472, 7.629], [5.168, 4.098, 7.703], [2.117, 0.875, 8.033], [5.943, 2.92, 14.249], [3.246, 7.139, 5.596], [9.157, 5.873, 8.661], [4.699, 1.282, 12.556], [5.014, 7.44, 25.215], [4.789, 7.006, 17.655], [1.516, 10.254, 25.17], [6.682, 0.047, 21.056], [8.419, 6.388, 21.382], [1.516, 3.635, 23.68], [5.016, 8.886, 23.693], [6.91, 6.233, 16.148], [6.768, 5.05, 23.198], [3.314, 5.173, 21.089], [8.525, 3.823, 21.544], [7.296, 6.285, 19.079], [5.015, 3.634, 23.682], [9.433, 5.728, 17.074], [1.596, 3.878, 21.551], [6.768, 10.3, 23.208], [1.515, 5.0, 25.155], [8.513, 10.254, 25.17], [8.518, 5.001, 25.155], [3.266, 5.048, 23.199], [10.26, 3.852, 19.745], [1.496, 6.405, 21.35], [3.312, 0.06, 21.088], [8.513, 2.196, 25.211], [10.189, 6.666, 19.575], [8.513, 7.441, 25.214], [0.712, 2.545, 16.299], [6.764, 6.296, 24.785], [8.538, 7.86, 19.95], [5.013, 2.194, 25.213], [1.516, 8.888, 23.695], [1.473, 2.609, 19.951], [7.615, 4.981, 17.615], [3.266, 2.52, 23.398], [10.266, 7.773, 23.404], [8.515, 8.887, 23.694], [10.264, 10.3, 23.214], [6.729, 5.104, 21.032], [6.764, 7.773, 23.402], [3.265, 10.301, 23.211], [10.265, 6.295, 24.785], [10.264, 1.053, 24.794], [3.265, 6.296, 24.785], [1.576, 9.154, 21.502], [10.239, 5.33, 21.134], [1.515, 2.196, 25.21], [10.293, 0.038, 21.126], [6.765, 1.049, 24.792], [8.341, 3.561, 15.453], [1.424, 7.816, 19.86], [6.994, 9.188, 15.673], [5.018, 1.074, 20.887], [5.119, 6.316, 20.833], [3.029, 6.514, 19.41], [10.265, 1.43, 19.558], [10.264, 2.521, 23.4], [5.019, 10.252, 25.167], [6.756, 9.068, 19.498], [5.016, 5.0, 25.156], [5.181, 9.66, 17.404], [4.978, 9.136, 21.519], [1.549, 1.22, 21.424], [7.218, 10.186, 17.656], [10.266, 5.048, 23.198], [6.763, 2.521, 23.399], [8.514, 3.635, 23.681], [3.266, 7.774, 23.403], [5.004, 3.995, 21.588], [3.708, 5.266, 17.909], [3.265, 1.051, 24.793], [8.467, 9.178, 21.54], [1.515, 7.44, 25.214], [3.867, 1.777, 16.957], [3.028, 3.972, 19.361], [7.456, 0.994, 19.172], [1.819, 3.747, 15.062], [5.748, 7.695, 16.078], [3.627, 2.824, 14.579], [9.512, 9.649, 12.875], [6.5, 1.446, 16.548], [8.48, 1.256, 21.378], [1.675, 9.652, 12.616], [8.336, 10.126, 14.48], [3.216, 9.2, 19.396], [7.214, 0.783, 13.02], [7.935, 2.839, 13.548], [0.384, 0.763, 12.886], [7.117, 3.796, 19.478], [7.723, 4.0, 11.97], [0.278, 6.55, 11.939], [5.235, 2.65, 16.15], [3.408, 0.004, 17.767], [8.621, 2.584, 19.948], [10.086, 8.051, 15.166], [8.888, 0.424, 16.486], [8.606, 8.49, 17.795], [10.734, 8.046, 13.227], [8.736, 3.062, 17.877], [2.708, 1.126, 19.209], [2.22, 10.015, 16.64], [4.931, 7.94, 19.61], [1.137, 7.708, 17.709], [10.01, 7.483, 16.966], [5.48, 4.196, 17.226], [0.67, 4.649, 13.695], [4.707, 7.469, 14.729], [10.255, 9.137, 19.734], [9.401, 2.27, 16.331]]}, "run_times": ["melt and quench of 2 cells with the learned potential PET-MAD, 64 runs (180 atoms): 2,372 to 5,645 s each on 4 vCPUs (AMD EPYC, Intel Xeon).", "r²SCAN relaxation, 128 runs (180 atoms): 135 to 1,018 s each on 16 vCPUs (AMD EPYC, Intel Xeon).", "HSE06 single point, 4 runs (180 atoms): 771 to 895 s each on 16 vCPUs (AMD EPYC)."]}